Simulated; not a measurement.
{"formula": "Zn(NH3)2(NH2)Br", "space_group": "P2_1/c", "property": "orbital make-up of the electronic states", "method": {"name": "r²SCAN+rVV10, with Löwdin's projections of the states", "program": "our DFT code", "known_error": "In our tests on 61 crystals, our DFT code and VASP agreed within 0.05 eV on a centre and 1 point on a share nine times in ten, but another choice of orbitals often changes a share by 10 to 60% of itself, and typically moves a centre by 0.1 eV, or by 0.3 for an early metal's d and 0.7 for a metal's p."}, "notes": ["Our DFT code projects the states on free atoms' orbitals, made orthogonal by Löwdin's method, and our own script averages over energy, so counts and shares are approximate.", "A shell's centre is the mean energy of the middle 80% of its filled states, over all its element's atoms, and its marks are the means around their 10% and 90% points. Its count includes its share of the bonds, so a formally empty shell has one too.", "What a shell has below the lowest energy that is counted, as in the 2s bands of N, O and F, is left out, so its count can be short.", "In our tests against measurement (in arXiv:1505.05245 and arXiv:2007.11150), r²SCAN put the d states of Zn and Cd 1.6 to 3.2 eV too high.", "Energies are from the valence-band top, and states are counted down to −12 eV, or −17 for Zn 3d. A shell may have gaps between its marks, so its centre is a mean and needn't be a level. Weight in a distant band can pull a mark far out, and the centre too.", "The shares of the highest filled and the lowest empty state are means over any states that are degenerate with them. Those within 0.3 eV can differ, since a flatter band nearby can outweigh that state.", "These states are calculated without spin–orbit coupling, which would split Br 4p.", "The remaining notes are on the crystal's structure and ground state.", "The gap in r²SCAN+rVV10 is typically 20 to 30% too narrow, by our tests."], "caution": "Some of these results are doubtful; see the notes after them.", "values": {"filled_shells": {"Zn 3d": {"electrons_per_atom": 10.0, "centre_eV": -4.11, "lower_mark_eV": -5.0, "upper_mark_eV": -2.0}, "N 2p": {"electrons_per_atom": 4.5, "centre_eV": -4.53, "lower_mark_eV": -6.7, "upper_mark_eV": -0.6}, "H 1s": {"electrons_per_atom": 0.4, "centre_eV": -6.29, "lower_mark_eV": -6.8, "upper_mark_eV": -4.0}, "Br 4p": {"electrons_per_atom": 5.7, "centre_eV": -0.55, "lower_mark_eV": -1.1, "upper_mark_eV": -0.2}}, "shares_within_0.3_eV_of_the_valence_band_top_percent": {"N 2p": 44, "Br 4p": 41, "Zn 3d": 10, "H 1s": 1, "the rest": 4}, "shares_within_0.3_eV_of_the_conduction_band_bottom_percent": {"H 1s": 43, "Br 4p": 1, "N 2p": 1, "the rest": 54}, "shares_of_the_highest_filled_state_percent": {"N 2p": 64, "Br 4p": 15, "Zn 3d": 15, "H 1s": 1, "the rest": 5}, "shares_of_the_lowest_empty_state_percent": {"H 1s": 44, "the rest": 56}}, "structure": {"cell": {"a": 7.367, "b": 5.92, "c": 14.225, "beta": 119.25}, "sites": [["Zn", "4e", 0.1173, 0.1377, 0.2794], ["N", "4e", 0.1491, 0.6981, 0.7864], ["N", "4e", 0.2824, 0.2417, 0.4372], ["N", "4e", 0.2781, 0.246, 0.2034], ["H", "4e", 0.232, 0.7417, 0.7492], ["H", "4e", 0.2315, 0.1148, 0.9568], ["H", "4e", 0.2358, 0.7434, 0.8652], ["H", "4e", 0.2272, 0.109, 0.6592], ["H", "4e", 0.2769, 0.1151, 0.4847], ["H", "4e", 0.2692, 0.1212, 0.1516], ["H", "4e", 0.4346, 0.2349, 0.9574], ["H", "4e", 0.4313, 0.2327, 0.7591], ["Br", "4e", 0.234, 0.7534, 0.058]], "relaxed_in": "r²SCAN+rVV10", "starting_structure": "a calculated one from the Open Quantum Materials Database"}, "ground_state": {"method": "r²SCAN+rVV10", "program": "our DFT code", "energy_above_hull_meV_per_atom": 0, "magnetic_order": "none"}, "notes_on_the_results": {"notes": ["The rest of the states lies in shells that aren't named, such as most elements' outer s, or in no orbital, as between the atoms. At the conduction-band bottom it is so large that the named shells are a poor description. Most metals' empty p shells aren't projected on, so their neighbours' counts and shares take in part of that weight."]}, "run_times": {"this_property": ["Our DFT code, r²SCAN+rVV10 single point with density of states (52 atoms, 60 k-points, 400-point k-mesh for the density of states): 47 s on 16 vCPUs (AMD EPYC)."]}}